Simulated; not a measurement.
{"formula": "SrCuP2", "space_group": "Cmcm", "property": "optical response and colour of a metal", "method": {"name": "r²SCAN", "program": "dft", "known_error": "In our tests on 21 metals, its reflectance near 633 nm missed the measured one by 4 percentage points in the median, but by 19 to 28 in copper, TiN and AuAl₂, and in an earlier test by 38 in VN."}, "notes": ["The spectrum is that of independent particles, without local fields or spin–orbit coupling. The free electrons' damping isn't calculated, but taken as 0.1 eV. The transitions between bands are smeared by 0.1 eV, and their lifetimes, which would smooth peaks and dips, are left out.", "r²SCAN puts the filled d bands of Cu too high, so any transitions from them begin too low, in a true metal by some tenths of an eV.", "The lowest plasmon is taken as the first energy at which ε₁ rises through zero with an ε₂ under 2, or under 5 if that zero is sharp. The strongest peak of energy loss can lie far higher. Over 8 eV ε₁ often grazes zero, so the plasmon can be many eV wide, and another zero could have counted. Its energy hasn't been tested against measurement."], "values": {"unscreened_plasma_energy_of_free_electrons_eV": 5.62, "least_unscreened_plasma_energy_over_polarisations_eV": 1.23, "polarisation_of_plasmon_and_onset": "along c", "lowest_plasmon_eV": 14.73, "interband_onset_eV": null, "reflectance_percent": {"450 nm": 33, "550 nm": 40, "633 nm": 51, "650 nm": 54}, "permittivity_at_633_nm": {"ε1": 0.42, "ε2": 5.4}, "dip_in_reflectance": {"wavelength_nm": 440, "reflectance_percent": 32}, "interband_ε2": {"0.5 eV": 27, "0.75 eV": 16, "1 eV": 10, "1.25 eV": 5.1, "1.5 eV": 5.2, "2 eV": 5.2, "3 eV": 8.1, "5 eV": 8.9}, "colour_CIELAB": {"L*": 71, "a*": 6, "b*": 11, "C*": 12}, "sunlight_absorbed_by_an_opaque_piece_percent": 44, "daylight_through_a_10_nm_film_percent": 49, "width_of_hyperbolic_range_eV": 1.31, "absorption_of_a_small_sphere_in_water_um2_per_um3": {"400 to 700 nm": 22, "700 to 1350 nm": 4.8}, "mean_interband_ε2_from_800_to_2500_nm": 11}, "structure": {"cell": {"a": 4.374, "b": 15.938, "c": 4.301}, "sites": [["Sr", "4c", 0, 0.1047, 0.25], ["Cu", "4c", 0, 0.3176, 0.25], ["P", "4c", 0, 0.4682, 0.25], ["P", "4c", 0, 0.7499, 0.25]], "relaxed_in": "r²SCAN", "starting_structure": "a calculated one from the Alexandria database"}, "ground_state": {"method": "r²SCAN", "program": "dft", "energy_above_hull_meV_per_atom": 90, "magnetic_order": "none"}, "notes_on_the_results": {"notes": ["A reflectance is a flat surface's at normal incidence, and the colour is that of its mirror reflection in daylight. They and ε are means over polarisations. The film is free-standing, and the sunlight is AM1.5G. The sphere is far smaller than the wavelength, and a value for a range is a mean over photon energy. The dip is the lowest clear local minimum from 390 to 750 nm, and its place is only rough.", "The crystal is so anisotropic that the film is calculated from the whole tensor of ε, and not from its mean. The film's value is the daylight that passes through flat grains which are much wider than the wavelength, averaged over all their orientations, for unpolarised light that falls face on. A single crystal 10 nm thick would pass 41 to 57%, depending on its orientation. A film whose grains are far smaller than its thickness would pass 48%, by Bruggeman's effective medium. We haven't tested either model of the grains against a measured film, and grains of a size between them can give a value outside both.", "The free electrons' plasma energy is 5.62 eV (5.8 along a, 1.2 along b and 7.7 along c). The plasmon is given for light polarised along c, where the crystal conducts best. That polarisation's ε₁ first rises through zero at 2.92 eV, but with an ε₂ of 8.0 that is too damped to count as a plasmon. The lowest zero that is sharp, or has little loss, is the plasmon at 14.73 eV.", "Up to 8 eV, the mean ε₂ of the transitions between bands has a local peak of 10 at 3.8 eV. For light polarised along c, the ε₂ of the transitions between bands is already over 1 at 0.3 eV, the lowest energy that is looked at, so no onset is given. A clear window, in which it stays under 1 just above the plasmon, is looked for only where the plasmon lies under 5 eV.", "At 633 nm, by axis, ε is −3.1 + 3.5i along a, 13 + 5.1i along b and −8.5 + 7.8i along c. Depending on the polarisation, it reflects 52% along a, 34% along b and 67% along c, a contrast of 33 points.", "Between 0.5 and 5 eV, a small sphere of it in water absorbs with its most prominent peak at 1.98 eV, where its cross-section for each volume is 27 μm² per μm³ and ε is −2.9 + 3.5i for the polarisation that absorbs most. By 5 eV that cross-section has risen further, to 55. The sphere's plasmon needs ε₁ near −3.5 and a small ε₂.", "From 0.70 eV to 2.01 eV the crystal is hyperbolic: ε₁ is negative for one polarisation and positive for another, and in both larger in size than ε₂. The loss matters least at 1.26 eV, where ε is −19 + 6.3i along a, 10 + 3.0i along b and −36 + 11i along c. Its lower end is set by the positive ε₁, and just beyond it ε is 6.4 + 6.5i along b. Its upper end is set by the negative ε₁, and just beyond it ε is −7.8 + 7.9i along c."]}, "run_times": {"this_property": ["r²SCAN single point with independent-particle optics (8 atoms, 400 k-points, 100-point k-mesh for the optics, 95 bands, k·p interpolation between the k-points): 81 s on 4 vCPUs (AMD EPYC)."]}}